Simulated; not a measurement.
{"formula": "C10H24Br6Ga2P2", "space_group": "P-1", "property": "refractive index and optical absorption", "method": {"name": "r²SCAN+rVV10 by independent particles, moved to HSE06's gap, without excitons, local fields, phonons or spin–orbit coupling", "program": "dft", "known_error": "In our tests on three crystals of molecules or rare-gas atoms the refractive index was 6 to 9% too high, partly because their relaxed cells are denser than the measured ones."}, "notes": ["The onsets rest on HSE06's gap, which is too narrow in such crystals, and leave out excitons, which lower a real edge and so take back much of that error, or reverse it. In our two tests, that gap lay 0.3 and 0.4 eV above the measured edge of absorption.", "Coordinates of k are in the reciprocal axes of the conventional cell.", "The remaining notes are on the crystal's structure and ground state.", "In a crystal of molecules, the gap in r²SCAN+rVV10 was typically 35 to 45% narrower than by G₀W₀ in our tests."], "caution": "Some of these results are doubtful; see the notes after them.", "values": {"refractive_index_at_long_wavelengths": 1.75, "electronic_permittivity": 3.05, "refractive_index_at_589_nm": 1.78, "refractive_index_at_589_nm_by_polarisation": {"at 17° from b": 1.74, "at 33° from a": 1.79, "at 23° from c": 1.8}, "birefringence_at_long_wavelengths": 0.051, "birefringence_at_589_nm": 0.054, "abbe_number": 36, "onset_of_direct_absorption_at_1_per_μm_eV": 5.37, "onset_above_band_gap_eV": 0.01, "onset_of_direct_absorption_at_10_per_μm_eV": 5.7, "direct_absorption_at_589_nm_per_μm": 0, "efficiency_of_an_ideal_solar_cell_0.5_μm_thick_by_direct_absorption_percent": 0.0}, "structure": {"cell": {"a": 7.219, "b": 7.414, "c": 10.694, "alpha": 85.33, "beta": 88.46, "gamma": 80.19}, "sites": [["Ga", "2i", 0.1707, 0.2834, 0.2641], ["C", "2i", 0.0504, 0.0601, 0.8284], ["C", "2i", 0.0519, 0.0209, 0.5573], ["C", "2i", 0.2153, 0.9075, 0.8631], ["C", "2i", 0.2933, 0.8105, 0.3214], ["C", "2i", 0.4102, 0.7751, 0.2022], ["P", "2i", 0.0893, 0.9891, 0.2991], ["H", "2i", 0.0469, 0.9161, 0.0923], ["H", "2i", 0.0883, 0.159, 0.546], ["H", "2i", 0.097, 0.1909, 0.8014], ["H", "2i", 0.1819, 0.9226, 0.5733], ["H", "2i", 0.1685, 0.7794, 0.8969], ["H", "2i", 0.2443, 0.6863, 0.362], ["H", "2i", 0.2954, 0.9499, 0.9375], ["H", "2i", 0.3113, 0.878, 0.7841], ["H", "2i", 0.3347, 0.7162, 0.133], ["H", "2i", 0.3776, 0.8553, 0.3926], ["H", "2i", 0.4521, 0.9008, 0.1587], ["H", "2i", 0.4625, 0.3233, 0.7749], ["Br", "2i", 0.0974, 0.5229, 0.6685], ["Br", "2i", 0.2512, 0.3402, 0.0547], ["Br", "2i", 0.4215, 0.2941, 0.3958]], "relaxed_in": "r²SCAN+rVV10", "starting_structure": "a measured one from the Crystallography Open Database"}, "ground_state": {"method": "r²SCAN+rVV10", "program": "dft", "energy_above_hull_meV_per_atom": 3, "magnetic_order": "none"}, "notes_on_the_results": {"notes": ["Every transition is moved up by 0.78 eV, which makes the least direct gap 5.36 eV, as in HSE06. That is also its band gap.", "The transition across r²SCAN+rVV10's least direct gap, at the zone-boundary point k = (0, 0.5, 0), is allowed: its Kane energy 2|p|²/m is 1.54 eV, as a mean over polarisations.", "Some polarisation reaches 1 per μm at 5.36 eV, and at 5.65 eV all of them do, a spread of 0.30 eV. The first polarisation lies at 33° from b and the last at 27° from c, 90° apart.", "Up to 12 eV, the mean ε₂, smoothed by 0.1 eV, has peaks of 1.8 at 5.9 eV, 4.0 at 7.9 eV, 4.2 at 8.4 eV and 3.9 at 11.1 eV.", "Spin–orbit coupling, which is left out, narrows the band gap by 0.06 eV, and may move the onsets by as much."]}, "run_times": {"this_property": ["HSE06 single point with band energies (44 atoms, 12 k-points, bands at 6 k-points): 21 s on 16 vCPUs (AMD EPYC).", "r²SCAN+rVV10 single point with independent-particle optics (44 atoms, 32 k-points, 16-point k-mesh for the optics, 195 bands, k·p interpolation between the k-points): 31 s on 16 vCPUs (AMD EPYC).", "r²SCAN+rVV10 single point with independent-particle optics (44 atoms, 32 k-points, 1 k-point for the optics, 80 empty bands): 25 s on 16 vCPUs (AMD EPYC).", "Together these used 21 vCPU-minutes."]}}